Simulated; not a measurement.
{"formula": "Ba2InSbSe5", "space_group": "Cmc2_1", "property": "surface energy and band edges", "of": {"face": "(0 0 1)", "terminations": ["Se, with In at 1.46 Å beneath it as cut", "Se, with Sb at 0.28 Å and Se at 2.13 Å beneath it as cut"]}, "method": {"name": "r²SCAN+rVV10 on a slab", "program": "dft"}, "notes": ["The cut isn't flat, but goes round some atoms.", "The cut breaks 9.8 Ba–Se (3.33 to 3.69 Å) and 4.9 Sb–Se (3.02 Å) bonds per nm², besides 2.4 Sb–Se (3.34 Å) contacts, for the two new faces together.", "The slab's two sides differ, so its energy and stress are their means, and any pair of numbers is in the order of the terminations.", "The slab is bare and stoichiometric. A learned potential (PET-OMat) chose its cut.", "The values leave out spin–orbit coupling.", "The remaining notes are on the crystal's structure and ground state.", "Without spin–orbit coupling, a narrow gap in r²SCAN+rVV10 of a compound of Sb, Te, Hg or Tl can be too wide as well as too narrow."], "caution": "Some of these results are doubtful; see the notes after them.", "structure": {"cell": {"a": 4.304, "b": 19.022, "c": 13.157}, "sites": [["Ba", "4a", 0, 0.1134, 0], ["Ba", "4a", 0, 0.1297, 0.3788], ["In", "4a", 0, 0.4393, 0.2418], ["Sb", "4a", 0, 0.218, 0.6658], ["Se", "4a", 0, 0.0439, 0.6306], ["Se", "4a", 0, 0.2836, 0.0252], ["Se", "4a", 0, 0.3104, 0.3213], ["Se", "4a", 0, 0.3545, 0.687], ["Se", "4a", 0, 0.4963, 0.9121]], "relaxed_in": "r²SCAN+rVV10", "starting_structure": "a measured one from the Crystallography Open Database", "slab": {"atoms": 36, "thickness_A": 26.3, "surface_cell": {"a": 4.3, "b": 9.75, "gamma": 77.3}}}, "values": {"mean_surface_energy_J_per_m2": null, "ionisation_energy_eV": null, "electron_affinity_eV": null}, "ground_state": {"method": "r²SCAN+rVV10", "program": "dft", "energy_above_hull_meV_per_atom": 0, "magnetic_order": "none"}, "notes_on_the_results": {"notes": ["As cut, the slab seems to have an electric field inside, from a polar cut or from charge that passes between its sides, and it wasn't relaxed. Another termination of this face needn't have one. Such a field tilts a slab's levels, and makes its energy depend on its thickness. So its figures are unreliable, and none is given as a value."], "on_the_method": {"known_error": "None applies, since it gives no value."}}, "run_times": {"this_property": ["The learned potential PET-OMat, first guess at the structure, which DFT may not use (18 atoms): 8 s on 4 vCPUs (AMD EPYC).", "The learned potential PET-OMat, screening and relaxations of candidate slabs, 4 runs (at most 128 atoms): from 68 s (1 face) to 8.6 min (14 faces) on 16 vCPUs (AMD EPYC), summing to 14 min.", "r²SCAN+rVV10 relaxation in a fixed cell, 11 runs (cell with vacuum): from 36 s (36 atoms, 4 k-points, 6 steps) to 8.2 min (144 atoms, 4 k-points, 8 steps) on 16 vCPUs (AMD EPYC), summing to 28 min.", "r²SCAN+rVV10 single point, 23 runs: from 18 s (18 atoms, 84 k-points) to 4.8 min (144 atoms, 6 k-points, cell with vacuum) on 16 vCPUs (AMD EPYC), summing to 41 min.", "r²SCAN+rVV10 single point, 5 runs: from 34 s (18 atoms, 30 k-points) to 43 s (18 atoms, 48 k-points) on 4 vCPUs (AMD EPYC), summing to 3.1 min.", "r²SCAN+rVV10 single point with band energies, 4 runs (cell with vacuum): from 2.9 min (54 atoms, 10 k-points, bands at 21 k-points) to 12 min (144 atoms, 6 k-points, bands at 9 k-points) on 16 vCPUs (AMD EPYC), summing to 27 min.", "r²SCAN+rVV10 single point with band energies, 2 runs (18 atoms, bands at 1 k-point): 23 s (20 k-points) and 34 s (40 k-points) on 4 vCPUs (AMD EPYC).", "HSE06 single point with band energies (18 atoms, 40 k-points, bands at 2 k-points): 65 s on 32 vCPUs (AMD EPYC).", "HSE06 single point, 2 runs (cell with vacuum): 57 s (36 atoms, 3 k-points) and 2.6 min (90 atoms, 1 k-point) on 16 vCPUs (AMD EPYC).", "Together these used 31 vCPU-hours.", "These runs were for 8 cuts of its faces together."]}}